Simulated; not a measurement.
{"formula": "Sb2TeS2", "space_group": "C2/m", "property": "lattice thermal conductivity", "of": {"temperature_K": 600}, "method": {"name": "the phonons' Boltzmann equation by relaxation times, with three-phonon and isotope scattering, and wave-like tunnelling between branches, on forces from r²SCAN+rVV10", "program": "The DFT code and phono3py 4.13, with our own scripts for the force constants", "known_error": "In our tests near 300 K, some in PBEsol, crystals that were too anharmonic for this method or had imaginary modes came out at 0.3 to 4 times the measured value."}, "notes": ["Te and S are ordered here on sites with like surroundings, over which a real sample may mix them at random. The conductivity is the ordered model's. Scattering by disorder is left out, so the disordered alloy's may be several times lower, above all where it mixes unlike masses.", "An element's sites are numbered in the order in which the structure lists them.", "Wavevectors q are in the reciprocal axes of the conventional cell.", "The values leave out spin–orbit coupling.", "The remaining notes are on the crystal's structure and ground state.", "Without spin–orbit coupling, a narrow gap in r²SCAN+rVV10 of a compound of Sb, Te, Hg or Tl can be too wide as well as too narrow.", "With spin–orbit coupling a gap in r²SCAN+rVV10 is usually too narrow, so it needn't be nearer the real one than the gap without."], "caution": "Some of these results are doubtful; see the notes after them.", "structure": {"cell": {"a": 20.383, "b": 3.92, "c": 8.833, "beta": 121.27}, "sites": [["Sb", "4i", 0.1386, 0, 0.3839], ["Sb", "4i", 0.3423, 0, 0.1831], ["Te", "4i", 0.2728, 0, 0.7183], ["S", "4i", 0.0875, 0, 0.8503], ["S", "4i", 0.4202, 0, 0.5122]], "relaxed_in": "r²SCAN+rVV10", "starting_structure": "a calculated one from the Alexandria database"}, "values": {"conductivity_W_per_m_K": null}, "ground_state": {"method": "r²SCAN+rVV10", "program": "dft", "energy_above_hull_meV_per_atom": 115, "magnetic_order": "none"}, "notes_on_the_results": {"notes": ["The conductivity isn't settled, since the fitted force constants give imaginary phonons, among them one of 1i cm⁻¹ at q = (1/15, 0, −1/5) (in the Brillouin zone of C2/m), moving the atoms mostly along b, with 54% of its kinetic energy on Sb (28% on Sb2 and 26% on Sb1), 32% on Te and 15% on S, which may be the fit's error or a real instability.", "With the imaginary modes simply left out, phono3py gives 0.54 W/(m K) at 600 K, as a mean over directions, with principal values from 0.21 to 1.0. That is by relaxation times and tunnelling, and without four-phonon scattering. It may be far off, and counts as no value. In our test in DFT, five real crystals with modes of up to 110i cm⁻¹ came out at 0.3 to 1.9 times their measured conductivities.", "Its harmonic spectrum, by frozen waves, leaves it unsettled whether any mode is imaginary.", "The remaining notes are on the crystal's structure and ground state.", "The crystal's relaxation moved far from the starting structure.", "Another structure of this formula, one built by analogy with a form of Sb₂TeSe₂, in space group R3m, whose strongest bonds, judged by their lengths, form layers, lies 72 meV per atom below the crystal."]}, "run_times": {"this_property": ["Drawing of randomly displaced supercells: 2 s on 4 vCPUs (AMD EPYC).", "r²SCAN+rVV10 single point, 146 runs: from 5 s (30 atoms, 2×2×2 k-mesh) to 46 s (50 atoms, 18 k-points) on 16 vCPUs, summing to 29 min.", "r²SCAN DFPT permittivity and Born charges with their ground state (10 atoms, 160 k-points, 480-point k-mesh for the density and further k-points of its own for the field's response): 4.8 min on 16 vCPUs (AMD EPYC).", "phono3py, harmonic phonons, after a fit of force constants to given forces (10 atoms, 1,026 q-points): 54 s on 16 vCPUs (AMD EPYC).", "phono3py, phonon Boltzmann transport by relaxation times with three-phonon scattering, after a fit of force constants to given forces (10 atoms, 1,026 q-points): 3.4 min on 16 vCPUs (AMD EPYC).", "Together these used 10 vCPU-hours."]}}